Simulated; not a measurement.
{"material": "amorphous Ho₀.₉Ti₀.₁O₁.₅₅ on Ge", "family": "amorphous insulators on silicon, germanium and other cubic channels", "design": {"channel": "Ge", "host": "Ho", "guest": "Ti", "share": 0.1, "nitrogen": 0}, "what": "band alignment of amorphous Ho₀.₉Ti₀.₁O₁.₅₅ and Ge(001), as the mean of 10 stacks", "method": "A stack is periodic, with two abrupt interfaces on Ge(001), and has no native oxide, interlayer, hydrogen or fixed charge. The insulator has just enough extra anions to take the electrons of the faces' cut bonds. The insulator was melted and quenched between the faces by the learned potential PET-MAD, with every mass set to 25 u, under restraints that keep the channel whole, its back bonds free of anions, the anions apart and the film unpolarised. Then r²SCAN relaxed it for up to about eight steps at one k-point, with the channel's inner planes held, and lined up the two sides by the potentials at their atoms. The insulator's edges are medians over 6 cells of the glass alone, which PET-MAD quenched and r²SCAN relaxed. They are from PBE0 with 1/ε∞ of exact exchange, in one snapshot of PET-MAD's zero-point and 300 K vibrations. The channel's edges are HSE06's at r²SCAN's lattice, with the valence edge raised as spin–orbit coupling raises r²SCAN's. The code is our DFT code, but for the channel's lattice and spin–orbit shift and the glass's ε∞, which are VASP's. The optical permittivity is from r²SCAN in VASP.", "check_against_measurements": {"summary": "This method failed its check, against internal photoemission from one group on 12 channels and photoemission from seven groups on silicon. Between channels, a change in the insulator's conduction edge over the channel's valence edge was 0.68 eV off (root mean square), where 0.5 was allowed and predicting no change gives 0.70. A change of insulator was 0.69 eV off for electrons, against 0.64, and 0.87 for holes, against 0.92. Without silica, both were about twice as far off as predicting no change. Against internal photoemission, the conduction edges of insulators other than silica lay 0.5 eV too low on silicon, on average, and 0.5 eV too high on germanium. Barriers for holes were 0.7 eV too high on average, and Al₂O₃'s and HfO₂'s on silicon 0.9 to 2.3 eV too high. Nine of the alloy channels weren't compared, SiGe among them. The channel's gap, which the barrier for electrons subtracts, is unchecked, as are the density, the permittivity and the bonds.", "properties": {}}, "known_limit": "Where our DFT code holds a lanthanide's 4f shell in the core, it uses pslibrary's PAW files with an added f projector. That projector was set by agreement with VASP, so a repeat in VASP isn't wholly independent.", "caveats": ["The potential feels no long-range field, and it sets where the ions near the interface end up, and so the interface's dipole. Melting eight pairs again in r²SCAN moved their mean barriers by up to 0.7 eV, and the standard errors leave that out.", "A stack has a gap if r²SCAN gives it over 0.3 eV at its one k-point. The others are averaged in, and the mean is unsound if they are the majority.", "The learned potential treated Ho as Y. DFT has Ho with its 4f shell in the core, so the edges leave out any 4f levels.", "By our own rule, a cell is partly crystallised if its cations' strongest Bragg peak is over half a perfect crystal's. Glassy ones have 0.15 to 0.4 of it, and some lie between.", "The hybrid's gaps of these glasses can miss those of real films by about 2 eV either way. Silica's is 9.9 eV against a measured 8.9 (Afanas'ev and Stesmans, 2000)."], "percent_of_stacks_with_a_gap": 90.0, "channel_gap_ev": 0.618, "values": {"electron_barrier_ev": 2.555, "hole_barrier_ev": 2.584, "insulator_gap_ev": 5.757, "density_g_cm3": 8.104, "optical_permittivity": 3.922}, "standard_errors_of_sampling": {"electron_barrier_ev": 0.119, "hole_barrier_ev": 0.101, "insulator_gap_ev": 0.045, "density_g_cm3": 0.036, "optical_permittivity": 0.014}, "standard_deviation_between_stacks_ev": 0.31, "with_the_glass_edges_from": {"r2scan": {"electron_barrier_ev": 1.742, "hole_barrier_ev": 1.62}, "hse06": {"electron_barrier_ev": 2.249, "hole_barrier_ev": 2.273}, "dielectric_dependent_pbe0_at_rest": {"electron_barrier_ev": 2.619, "hole_barrier_ev": 2.702}}, "partly_crystallised_but_counted_with_the_rest": {"stacks": "0 of 10", "cells_of_the_glass": "1 of 6"}, "definitions": "The barrier for holes is the channel's valence edge less the insulator's, and that for electrons is the insulator's conduction edge less the channel's. By our own rule, the glass's valence edge passes over one filled level for every 20 anions, which in oxides usually puts it 0.2 to 0.7 eV under the highest, and with nitrogen can put it further. Its conduction edge passes over up to as many empty levels that are spread over fewer than ten atoms.", "run_times": ["r²SCAN and HSE06 on the channel's crystal in our DFT code (8 atoms): 44 s on 16 vCPUs (Intel Xeon).", "melt, quench and vibrations of the glass with PET-MAD, 6 runs (102 atoms): 1,034 to 1,215 s each on 4 vCPUs (Intel Xeon).", "r²SCAN relaxation of the glass in our DFT code, 6 runs (102 atoms): 118 to 416 s each on 16 vCPUs (AMD EPYC, Intel Xeon).", "levels of the glass in our DFT code, once with HSE06 and twice with dielectric-dependent PBE0, 6 runs (102 atoms): 356 to 651 s each on 16 vCPUs (AMD EPYC, Intel Xeon).", "melt and quench of the insulator on the channel with PET-MAD, 10 runs (224 atoms): 437 to 1,447 s each on 16 vCPUs (AMD EPYC, Intel Xeon).", "r²SCAN relaxation of the stack in our DFT code, 10 runs (224 atoms): 408 to 988 s each on 16 vCPUs (AMD EPYC, Intel Xeon)."]}